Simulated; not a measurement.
{"step": "Ru(cyclo[CH2CHCHCHCHCH])* → Ru* + cyclo[CH2CHCHCHCHCH]*", "face": "Ru(10-11)", "about": "Part of a network of reactions for the thermal atomic layer deposition of Ru on itself. The slab was cut from the crystal at rev-vdW-DF2's lattice (a = 2.711, c = 4.276 Å), and is 6.5 Å thick, with its lowest 50% of atoms held. In rev-vdW-DF2 its surface energy is 10% above that of the lowest face that was tried, (0001). In rev-vdW-DF2's tests of this slab with Cl, CO and an adatom, a finer k-mesh than the energies' moved an energy of adsorption by up to 0.02 eV (1.0%), a wider cell (where the site was the same) by 0.008 eV (0.4%), and more held layers by 0.09 eV (4.8%), where the percentages are of those energies' mean size.", "method": "Plane-wave PAW DFT in our DFT code. rev-vdW-DF2 made the structures and vibrations, from starts that learned potentials proposed, and r²SCAN+rVV10, optB88-vdW and RPBE are single points on those structures. optB88-vdW is close kin to rev-vdW-DF2, so their agreement shows little, and RPBE has no dispersion, so it binds large fragments too weakly. A star marks what is adsorbed. Each fragment is alone in its cell on a clean face, where a film that grows is crowded and rough. Energies are electronic, with no zero-point energy unless they say so. The slab is Ru56, with its lowest 28 atoms held, in a cell of 0.93 nm² by 22.5 Å, with a dipole correction. Its k-mesh is 2×2 shifted for structures and 3×3 for energies, which are extrapolated from a Gaussian smearing of 0.2 eV. Each energy had a search for lower electronic states. rev-vdW-DF2's also tested for a magnet, and the other methods have spin only where it found one. Wavenumbers are with the slab held still, so by the reduced mass the stretch of a bond to one of its atoms is too low, by up to about half where that atom is much the lighter. Reactants and products are each at their lowest found, and apart, from runs that aren't among those timed here. Atoms count as bonded within 1.22 times the sum of their covalent radii plus 0.1 Å, and hollows of different stacking aren't told apart.", "search": "The learned potential PET-MAD began 32 scans, and refined the lowest, which it also tried at 24 other places. Another learned potential climbed from 32 copies of the lowest tops. DFT tried 2 of the lowest paths, and a lower one may exist. Moves between sites and conformers are taken to be faster than the step. One calculator jumped between all these structures, which is the likely cause of any warning on its trajectory's energy.", "known_errors": ["Against 15 barriers of small molecules on Ru, Rh, Ir and NiAl, derived from measurements (three are those of functionals that match molecular beams, one of them RPBE), the mean absolute error was 0.41 eV (46% of the mean size) in rev-vdW-DF2, 0.50 (55%) in r²SCAN+rVV10, 0.35 (39%) in optB88-vdW and 0.16 (18%) in RPBE. On average rev-vdW-DF2 put the 7 from the gas 0.56 eV (77%) too low, the 5 splittings on the surface 0.29 eV (31%) too low and the 3 recombinations 0.28 eV (22%) too high. In rev-vdW-DF2, 29 differences between them of over 0.2 eV (0.87 on average) were 58% off, and 86% had the right sign. So rev-vdW-DF2 missed our pass mark (0.2 eV and 25%, with differences under 50% off and 85% right in sign). RPBE met it. Trends between faces are barely tested. No measured case had a halogen, a precursor or a large ligand, or was on Mo or a silicide.", "In all 26 whole reactions that were checked against tabulated enthalpies (of metal halides, carbonyls and RuO₄), all four methods put the way from the gaseous precursor to the film too far uphill, by a mean 1.6 to 1.9 eV a molecule (47% to 57% of the mean size). Their spread doesn't show this error, and how it's shared among the steps is unknown.", "A random 162 steps were searched again on PET-MAD alone, about three times as hard and from another seed. In rev-vdW-DF2 its top was over 0.1 eV lower (about 14% of a typical barrier) in 24, and that much higher in 11. Only 10 of the lower ones were converged saddles that lead to the products, and those were at most 0.5 eV lower.", "As a test of the program alone, VASP made r²SCAN+rVV10 single points on the same structures for 1099 steps of smaller fragments without spin. Its barriers differed from our DFT code's by a mean 0.004 eV (0.6% of their mean size), and by at most 0.03."], "outcome": "The top is a saddle that was converged on DFT's forces, with a negative curvature along its mode. DFT relaxations from its two sides gave the structures before and after it. Those could stop at 0.05 eV/Å, so either may be a shelf and no true minimum.", "top_above_the_reactants_eV": {"rev-vdW-DF2": 0.59, "r²SCAN+rVV10": 0.68, "optB88-vdW": 0.61, "RPBE": 0.77, "range": "0.18 eV, 27% of their mean size (0.09 eV without RPBE)"}, "reaction_energy_eV": {"rev-vdW-DF2": -0.18, "r²SCAN+rVV10": -0.14, "optB88-vdW": -0.2, "RPBE": -0.13, "range": "0.07 eV, 43% of their mean size (0.06 eV without RPBE)", "signs": "agree"}, "rates": {"about": "By transition-state theory, at kT/h over the highest in free energy of the top and the two sides, with no tunnelling, diffusion or count of equivalent paths. Where two fragments meet, a constant is per site, and is to be multiplied by both coverages. The adsorbate's atoms vibrate harmonically on a rigid slab, with imaginary modes and those under 50 cm⁻¹ raised to that, which understates the entropy of what is loosely bound.", "°C": [200, 300, 400], "forward": {"rev-vdW-DF2_zero_point_change_to_the_top_eV": -0.03, "rev-vdW-DF2_prefactor_over_the_top_at_300_°C_per_s": "6.9e+12", "log10_rate_constant_per_s": {"rev-vdW-DF2": [6.9, 7.9, 8.7], "r²SCAN+rVV10": [5.9, 7.2, 8.0], "optB88-vdW": [6.7, 7.8, 8.6], "RPBE": [4.9, 6.4, 7.3], "range": [2.0, 1.5, 1.4], "range_without_RPBE": [1.0, 0.7, 0.7]}}, "backward": {"rev-vdW-DF2_zero_point_change_to_the_top_eV": -0.04, "rev-vdW-DF2_prefactor_over_the_top_at_300_°C_per_s": "2.0e+12", "log10_rate_constant_per_s": {"rev-vdW-DF2": [4.5, 5.9, 6.8], "r²SCAN+rVV10": [4.0, 5.5, 6.5], "optB88-vdW": [4.1, 5.5, 6.5], "RPBE": [3.1, 4.7, 5.9], "range": [1.4, 1.2, 0.9], "range_without_RPBE": [0.5, 0.4, 0.3]}}}, "in_rev-vdW-DF2": {"apart": {"Ru(cyclo[CH2CHCHCHCHCH])*": "Ru to 5 Ru; C to 1 Ru (×4)", "Ru*": "Ru to 4 Ru", "cyclo[CH2CHCHCHCHCH]*": "C to 1 Ru (×5)"}, "along_the_path": {"before": {"eV_against_the_top_on_the_structures_mesh": -0.45, "parting_Ru1–C11_Å": 2.43, "bonded": "Ru to 4 Ru; C to 1 Ru (×5)"}, "top": {"eV_against_the_top_on_the_structures_mesh": 0.0, "parting_Ru1–C11_Å": 3.32, "bonded": "Ru to 4 Ru; C to 1 Ru (×4); C to 2 Ru"}, "after": {"eV_against_the_top_on_the_structures_mesh": -0.08, "parting_Ru1–C11_Å": 3.66, "bonded": "Ru to 4 Ru; C to 1 Ru (×3); C to 2 Ru (×2)"}}, "at_the_top": {"bonds_to_the_slab_Å": {"Ru1–Ru(s)": [2.46, 2.46, 2.52, 2.52], "C2–Ru(s)": [2.44], "C4–Ru(s)": [2.16], "C6–Ru(s)": [2.17, 2.53], "C11–Ru(s)": [2.26], "C13–Ru(s)": [2.22]}, "own_bonds_Å": {"C2–C4": 1.45, "C4–C6": 1.48, "C6–C8": 1.54, "C8–C11": 1.55, "C2–C13": 1.43, "C11–C13": 1.48}, "bader_charge_e": -0.65, "bader_charges_e": {"Ru1": -0.08, "C2": -0.11, "C4": -0.12, "C6": -0.2, "C8": 0.02, "C11": -0.18, "C13": -0.12}, "work_function_eV": {"clean": 5.2, "with_it": 4.07}, "d_band_centre_of_the_bonded_atoms_when_clean_eV": -1.38, "largest_move_of_a_slab_atom_Å": 0.21, "wavenumbers_cm-1": "45i 94 103 115 122 202 241 277 317 375 429 467 514 574 709 750 759 798 817 873 879 908 959 1005 1017 1052 1086 1139 1163 1242 1259 1323 1356 1386 1401 2754 2802 2832 2969 2993 3016 3040", "structure_Å": "Ru1 0.00 0.00 1.51; C2 -4.12 3.88 1.92; H3 -5.19 3.87 2.18; C4 -3.47 5.18 1.86; H5 -3.99 6.01 2.34; C6 -1.99 5.17 1.85; H7 -1.54 6.15 2.17; C8 -1.35 3.97 2.58; H9 -1.62 4.05 3.66; H10 -0.25 3.99 2.52; C11 -1.93 2.64 2.05; H12 -1.54 1.80 2.65; C13 -3.40 2.65 1.97; H14 -3.94 1.76 2.32; Ru(s) 1.13 1.41 -0.25; Ru(s) 1.14 -1.30 -0.24; Ru(s) -1.44 1.54 0.14; Ru(s) -1.49 -1.35 0.08; Ru(s) -3.78 2.75 -0.21; Ru(s) -3.78 5.47 -0.26; Ru(s) -1.49 6.84 0.02; Ru(s) -1.45 4.15 0.02"}}, "doubts": ["Some of these results are doubtful; see the notes after them."], "notes_on_the_results": {"doubts": ["Ru(cyclo[CH2CHCHCHCHCH])* has a ring that lies on the slab, and holds its Ru by only one carbon, so it's well on the way to splitting."]}, "run_times": ["a search for a fragment's poses with the learned potential PET-MAD (70 atoms): 567 s on 16 vCPUs (Intel Xeon).", "a search for a step's saddles with the learned potential PET-MAD (70 atoms): 1,054 s on 16 vCPUs (AMD EPYC).", "rev-vdW-DF2 search for a saddle and its ends in our DFT code, with the learned potential PET-MAD choosing the steps, 3 runs (70 atoms): 220 to 370 s each on 16 vCPUs (AMD EPYC).", "rev-vdW-DF2 relaxation of a slab in our DFT code (56 atoms): 27 s on 16 vCPUs (AMD EPYC).", "rev-vdW-DF2 single point on a slab in our DFT code, with a search for lower electronic states, 3 runs (56 to 70 atoms): 19 to 232 s each on 16 vCPUs (AMD EPYC).", "r²SCAN+rVV10 single point on a slab in our DFT code, with a search for lower electronic states, 2 runs (56 to 70 atoms): 134 to 304 s each on 16 vCPUs (AMD EPYC, Intel Xeon).", "optB88-vdW single point on a slab in our DFT code, with a search for lower electronic states, 2 runs (56 to 70 atoms): 36 to 45 s each on 16 vCPUs (AMD EPYC).", "RPBE single point on a slab in our DFT code, with a search for lower electronic states, 2 runs (56 to 70 atoms): 31 to 65 s each on 16 vCPUs (AMD EPYC, Intel Xeon).", "searches for saddles and their ends with a learned potential, and not DFT (70 atoms): 29 s on one shared H100.", "rev-vdW-DF2 force constants of an adsorbate by finite differences in our DFT code, 3 runs (70 atoms): 290 to 1,205 s each on 16 vCPUs (AMD EPYC, Intel Xeon)."]}